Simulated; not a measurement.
{"formula": "C6H6CuN5", "space_group": "Pmmn", "property": "electronic permittivity and Born charges", "method": {"name": "HSE06 perturbation theory, with the ions held, on the structure from r²SCAN+rVV10", "program": "dft", "known_error": "In our tests of HSE06 on 19 crystals without moments, the electronic permittivity was typically 2% from the measured one, and at worst 35% too low, but no tested crystal was molecular or hydrogen-bonded."}, "notes": ["The indices and the reflectance, at normal incidence, hold well below the gap and above the vibrations, and the polarisability is by Clausius and Mossotti's relation. A single permittivity is a mean over directions, and the single index and the reflectance follow from the mean electronic permittivity. The principal indices are listed lowest first, and the birefringence is their spread.", "Tensors have x along a and y in the plane of a and b, and a Born tensor is that of the atom at its site's listed position, with a row for each direction of the field. An element's sites are numbered in the structure's order.", "The structure's stability wasn't tested in HSE06.", "The remaining notes are on the crystal's structure and ground state.", "The gap in r²SCAN+rVV10 is typically 20 to 30% too narrow, by our tests."], "structure": {"origin_choice": 2, "cell": {"a": 7.444, "b": 10.168, "c": 5.455}, "sites": [["Cu", "2a", 0.25, 0.25, 0.1265], ["C", "4e", 0.25, 0.0363, 0.526], ["C", "4e", 0.25, 0.5452, 0.7416], ["C", "4f", 0.5994, 0.25, 0.8174], ["N", "2b", 0.25, 0.75, 0.3016], ["N", "4e", 0.25, 0.1029, 0.3545], ["N", "4f", 0.041, 0.25, 0.913], ["H", "4e", 0.25, 0.0177, 0.9043], ["H", "8g", 0.1303, 0.6073, 0.7431]], "relaxed_in": "r²SCAN+rVV10", "starting_structure": "a measured one from the Crystallography Open Database"}, "values": {"electronic_permittivity": 2.66, "refractive_index": 1.63, "principal_refractive_indices": [1.552, 1.624, 1.713], "birefringence": 0.161, "reflectance_below_the_gap": 0.058, "electronic_polarisability_Å3_per_formula_unit": 17.6, "electronic_permittivity_tensor": [[2.93, 0, 0], [0, 2.41, 0], [0, 0, 2.64]], "born_charges_e": [{"site": "Cu", "mean": 0.39, "tensor": [[0.54, 0, 0], [0, 0.2, 0], [0, 0, 0.43]]}, {"site": "C1", "mean": 0.31, "tensor": [[0.19, 0, 0], [0, 0.24, 0.01], [0, -0.04, 0.5]]}, {"site": "C2", "mean": -0.13, "tensor": [[-0.03, 0, 0], [0, -0.12, -0.13], [0, -0.1, -0.25]]}, {"site": "C3", "mean": 1.26, "tensor": [[2.95, 0, -1.33], [0, 0.31, 0], [-0.67, 0, 0.51]]}, {"site": "N1", "mean": -1.74, "tensor": [[-3.84, 0, 0], [0, -0.48, 0], [0, 0, -0.89]]}, {"site": "N2", "mean": -0.34, "tensor": [[-0.46, 0, 0], [0, -0.17, -0.25], [0, -0.19, -0.39]]}, {"site": "N3", "mean": -0.81, "tensor": [[-1.44, 0, -0.34], [0, -0.49, 0], [0, 0, -0.51]]}, {"site": "H1", "mean": 0.16, "tensor": [[0.18, 0, 0], [0, 0.14, 0.07], [0, 0.13, 0.15]]}, {"site": "H2", "mean": 0.12, "tensor": [[0.13, 0.02, -0.04], [0, 0.12, -0.01], [-0.08, -0.02, 0.11]]}]}, "ground_state": {"method": "r²SCAN+rVV10", "program": "dft", "energy_above_hull_meV_per_atom": 281, "magnetic_order": "none"}, "notes_on_the_results": {"notes": ["The remaining notes are on the crystal's structure and ground state.", "Its volume ends 6% smaller than in the measured structure from which it began. The calculation leaves out thermal and zero-point expansion."]}, "run_times": {"this_property": ["HSE06 single point (36 atoms, 8 k-points): 12 s on 16 vCPUs (AMD EPYC).", "HSE06 DFPT permittivity and Born charges with their ground state (36 atoms, 8 k-points, further k-points of its own for the field's response): 1.9 min on 16 vCPUs (Intel Xeon).", "Together these used 34 vCPU-minutes."]}}